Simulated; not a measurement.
{"series": "on α-cristobalite SiO₂(101) with 4.9 single silanols per nm²: first Sn(OMe)₄ monomer binds at O–H and loses OMe as MeOH; and in this step HY replaces the grafted group's OMe with Y, releasing MeOH", "what_changes": "the molecule HY", "about": "These values are gathered from the members' own records, and the series may have further members that aren't given here. A pair of members is compared in the methods that have both. The methods disagree on it if two put it in opposite orders, each by more than any stated margin, and it's otherwise too close to tell if one is within that margin. Signs are counted likewise. A percentage is null where the mean size is within the margin. Agreement between methods doesn't show that they're right.", "quantities": [{"quantity": "the barrier from the lowest earlier minimum on the surface to the saddle, in eV", "methods_and_checks": [{"for": ["H₂O"], "about": "Plane-wave PAW DFT on slabs in VASP 6.6.1, with no zero-point terms. A learned potential proposed the structures, r²SCAN+rVV10 converged them, and any other method is a single point on those. This sort of step missed our check against measurements. Against 4 measured apparent activation energies, of silanes with silica's OH and of water with Al–CH₃, with zero-point terms added, r²SCAN+rVV10 was off by 0.27 eV on average (31% of their mean size), and too low in 2. On the same structures the error was 0.26 eV (30%) in HSE06-D3(BJ), 0.28 eV (33%) in rev-vdW-DF2, 0.48 eV (56%) in RPBE. Of 5 differences over 0.3 eV between those cases, r²SCAN+rVV10 had the right sign in 3, and was off by 0.45 eV (55%) on average. One reference was measured in supercritical CO₂, and one is our slope through two measured rates. No barrier of a metal precursor, or on a nitride, was checked. As a rough test of energies, one molecule's ligand exchanges in r²SCAN+rVV10 released this share of a whole cycle's measured heat, which includes the film's condensation: 72% for Al₂O₃. These checks, and any counts of repeated searches, are from calculations in our DFT code, another code. On our DFT code's structures for 81 cases, VASP's barriers and energies differed from that code's by a mean 0.016 eV in r²SCAN+rVV10 (1.4% of their mean size), by 0.009 eV or less in HSE06-D3(BJ) and RPBE (under 1%), and by 0.031 eV in rev-vdW-DF2 (3%). In the 38 quickest of 64 cases that were repeated whole, r²SCAN+rVV10's values differed by a median 0.013 eV (1%). But three of those searches ended with another path or site, and had values up to fourfold, or 1.5 eV, apart. RPBE has no dispersion term, so can put a state that dispersion binds, as it does a large adsorbed molecule, far too high. The methods' agreement is therefore also counted without it."}, {"for": ["NH₃"], "about": "Plane-wave PAW DFT on slabs in VASP 6.6.1, with no zero-point terms. A learned potential proposed the structures, r²SCAN+rVV10 converged them, and any other method is a single point on those. This sort of step missed our check against measurements. Against 4 measured apparent activation energies, of silanes with silica's OH and of water with Al–CH₃, with zero-point terms added, r²SCAN+rVV10 was off by 0.27 eV on average (31% of their mean size), and too low in 2. On the same structures the error was 0.26 eV (30%) in HSE06-D3(BJ), 0.28 eV (33%) in rev-vdW-DF2, 0.48 eV (56%) in RPBE. Of 5 differences over 0.3 eV between those cases, r²SCAN+rVV10 had the right sign in 3, and was off by 0.45 eV (55%) on average. One reference was measured in supercritical CO₂, and one is our slope through two measured rates. No barrier of a metal precursor, or on a nitride, was checked. As a rough test of energies, one molecule's ligand exchanges in r²SCAN+rVV10 released this share of a whole cycle's measured heat, which includes the film's condensation: 72% for Al₂O₃. These checks, and any counts of repeated searches, are from calculations in our DFT code, another code. On our DFT code's structures for 81 cases, VASP's barriers and energies differed from that code's by a mean 0.016 eV in r²SCAN+rVV10 (1.4% of their mean size), by 0.009 eV or less in HSE06-D3(BJ) and RPBE (under 1%), and by 0.031 eV in rev-vdW-DF2 (3%). In the 38 quickest of 64 cases that were repeated whole, r²SCAN+rVV10's values differed by a median 0.013 eV (1%). But three of those searches ended with another path or site, and had values up to fourfold, or 1.5 eV, apart. RPBE has no dispersion term, so can put a state that dispersion binds, as it does a large adsorbed molecule, far too high. The methods' agreement is therefore also counted without it. A value “on a cluster” is a hybrid's on the slab, corrected to the named method on a cluster that is cut from it, and so isn't independent of that hybrid's."}], "members": [{"member": "H₂O", "r²SCAN+rVV10": 0.35, "HSE06-D3(BJ)": 0.43, "rev-vdW-DF2": 0.38, "RPBE": 0.42}, {"member": "NH₃", "r²SCAN+rVV10": 0.7, "CCSD(T) on a cluster": 0.76, "HSE06-D3(BJ)": 0.6, "rev-vdW-DF2": 0.59, "RPBE": 0.47, "ωB97M-V on a cluster": 0.79}], "agreement": {"margin": 0.03, "all methods but RPBE and CCSD(T) on a cluster and ωB97M-V on a cluster": {"on_each_member's_sign": {"agree": 2, "disagree": 0}, "on_each_pair's_order": {"agree": 1, "disagree": 0}}, "all methods": {"on_each_member's_sign": {"agree": 2, "disagree": 0}, "on_each_pair's_order": {"agree": 1, "disagree": 0}}, "HSE06-D3(BJ) against r²SCAN+rVV10": {"on_each_member's_sign": {"agree": 2, "disagree": 0}, "on_each_pair's_order": {"agree": 1, "disagree": 0}, "mean_difference": -0.01, "mean_absolute_difference_as_percent_of_the_mean_size": 17.1, "mean_absolute_difference_in_changes_between_members_as_percent_of_their_mean_size": 51.4}, "rev-vdW-DF2 against r²SCAN+rVV10": {"on_each_member's_sign": {"agree": 2, "disagree": 0}, "on_each_pair's_order": {"agree": 1, "disagree": 0}, "mean_difference": -0.04, "mean_absolute_difference_as_percent_of_the_mean_size": 13.3, "mean_absolute_difference_in_changes_between_members_as_percent_of_their_mean_size": 40.0}, "RPBE against r²SCAN+rVV10": {"on_each_member's_sign": {"agree": 2, "disagree": 0}, "on_each_pair's_order": {"agree": 1, "disagree": 0}, "mean_difference": -0.08, "mean_absolute_difference_as_percent_of_the_mean_size": 28.6, "mean_absolute_difference_in_changes_between_members_as_percent_of_their_mean_size": 85.7}}}, {"quantity": "the largest rise on the whole way from the reactants to the products, any desorption included, in eV", "methods_and_checks": [{"for": ["H₂O"], "about": "Plane-wave PAW DFT on slabs in VASP 6.6.1, with no zero-point terms. A learned potential proposed the structures, r²SCAN+rVV10 converged them, and any other method is a single point on those. This sort of step missed our check against measurements. Against 4 measured apparent activation energies, of silanes with silica's OH and of water with Al–CH₃, with zero-point terms added, r²SCAN+rVV10 was off by 0.27 eV on average (31% of their mean size), and too low in 2. On the same structures the error was 0.26 eV (30%) in HSE06-D3(BJ), 0.28 eV (33%) in rev-vdW-DF2, 0.48 eV (56%) in RPBE. Of 5 differences over 0.3 eV between those cases, r²SCAN+rVV10 had the right sign in 3, and was off by 0.45 eV (55%) on average. One reference was measured in supercritical CO₂, and one is our slope through two measured rates. No barrier of a metal precursor, or on a nitride, was checked. As a rough test of energies, one molecule's ligand exchanges in r²SCAN+rVV10 released this share of a whole cycle's measured heat, which includes the film's condensation: 72% for Al₂O₃. These checks, and any counts of repeated searches, are from calculations in our DFT code, another code. On our DFT code's structures for 81 cases, VASP's barriers and energies differed from that code's by a mean 0.016 eV in r²SCAN+rVV10 (1.4% of their mean size), by 0.009 eV or less in HSE06-D3(BJ) and RPBE (under 1%), and by 0.031 eV in rev-vdW-DF2 (3%). In the 38 quickest of 64 cases that were repeated whole, r²SCAN+rVV10's values differed by a median 0.013 eV (1%). But three of those searches ended with another path or site, and had values up to fourfold, or 1.5 eV, apart. RPBE has no dispersion term, so can put a state that dispersion binds, as it does a large adsorbed molecule, far too high. The methods' agreement is therefore also counted without it."}, {"for": ["NH₃"], "about": "Plane-wave PAW DFT on slabs in VASP 6.6.1, with no zero-point terms. A learned potential proposed the structures, r²SCAN+rVV10 converged them, and any other method is a single point on those. This sort of step missed our check against measurements. Against 4 measured apparent activation energies, of silanes with silica's OH and of water with Al–CH₃, with zero-point terms added, r²SCAN+rVV10 was off by 0.27 eV on average (31% of their mean size), and too low in 2. On the same structures the error was 0.26 eV (30%) in HSE06-D3(BJ), 0.28 eV (33%) in rev-vdW-DF2, 0.48 eV (56%) in RPBE. Of 5 differences over 0.3 eV between those cases, r²SCAN+rVV10 had the right sign in 3, and was off by 0.45 eV (55%) on average. One reference was measured in supercritical CO₂, and one is our slope through two measured rates. No barrier of a metal precursor, or on a nitride, was checked. As a rough test of energies, one molecule's ligand exchanges in r²SCAN+rVV10 released this share of a whole cycle's measured heat, which includes the film's condensation: 72% for Al₂O₃. These checks, and any counts of repeated searches, are from calculations in our DFT code, another code. On our DFT code's structures for 81 cases, VASP's barriers and energies differed from that code's by a mean 0.016 eV in r²SCAN+rVV10 (1.4% of their mean size), by 0.009 eV or less in HSE06-D3(BJ) and RPBE (under 1%), and by 0.031 eV in rev-vdW-DF2 (3%). In the 38 quickest of 64 cases that were repeated whole, r²SCAN+rVV10's values differed by a median 0.013 eV (1%). But three of those searches ended with another path or site, and had values up to fourfold, or 1.5 eV, apart. RPBE has no dispersion term, so can put a state that dispersion binds, as it does a large adsorbed molecule, far too high. The methods' agreement is therefore also counted without it. A value “on a cluster” is a hybrid's on the slab, corrected to the named method on a cluster that is cut from it, and so isn't independent of that hybrid's."}], "members": [{"member": "H₂O", "r²SCAN+rVV10": 1.04, "HSE06-D3(BJ)": 0.95, "rev-vdW-DF2": 0.98, "RPBE": 0.42}, {"member": "NH₃", "r²SCAN+rVV10": 1.69, "CCSD(T) on a cluster": 1.5, "HSE06-D3(BJ)": 1.37, "rev-vdW-DF2": 1.46, "RPBE": 0.65, "ωB97M-V on a cluster": 1.55}], "agreement": {"margin": 0.03, "all methods but RPBE and CCSD(T) on a cluster and ωB97M-V on a cluster": {"on_each_member's_sign": {"agree": 2, "disagree": 0}, "on_each_pair's_order": {"agree": 1, "disagree": 0}}, "all methods": {"on_each_member's_sign": {"agree": 2, "disagree": 0}, "on_each_pair's_order": {"agree": 1, "disagree": 0}}, "HSE06-D3(BJ) against r²SCAN+rVV10": {"on_each_member's_sign": {"agree": 2, "disagree": 0}, "on_each_pair's_order": {"agree": 1, "disagree": 0}, "mean_difference": -0.205, "mean_absolute_difference_as_percent_of_the_mean_size": 15.0, "mean_absolute_difference_in_changes_between_members_as_percent_of_their_mean_size": 35.4}, "rev-vdW-DF2 against r²SCAN+rVV10": {"on_each_member's_sign": {"agree": 2, "disagree": 0}, "on_each_pair's_order": {"agree": 1, "disagree": 0}, "mean_difference": -0.145, "mean_absolute_difference_as_percent_of_the_mean_size": 10.6, "mean_absolute_difference_in_changes_between_members_as_percent_of_their_mean_size": 26.2}, "RPBE against r²SCAN+rVV10": {"on_each_member's_sign": {"agree": 2, "disagree": 0}, "on_each_pair's_order": {"agree": 1, "disagree": 0}, "mean_difference": -0.83, "mean_absolute_difference_as_percent_of_the_mean_size": 60.8, "mean_absolute_difference_in_changes_between_members_as_percent_of_their_mean_size": 64.6}}}, {"quantity": "the saddle's energy from the gas, in eV", "methods_and_checks": [{"for": ["H₂O"], "about": "Plane-wave PAW DFT on slabs in VASP 6.6.1, with no zero-point terms. A learned potential proposed the structures, r²SCAN+rVV10 converged them, and any other method is a single point on those. This sort of step missed our check against measurements. Against 4 measured apparent activation energies, of silanes with silica's OH and of water with Al–CH₃, with zero-point terms added, r²SCAN+rVV10 was off by 0.27 eV on average (31% of their mean size), and too low in 2. On the same structures the error was 0.26 eV (30%) in HSE06-D3(BJ), 0.28 eV (33%) in rev-vdW-DF2, 0.48 eV (56%) in RPBE. Of 5 differences over 0.3 eV between those cases, r²SCAN+rVV10 had the right sign in 3, and was off by 0.45 eV (55%) on average. One reference was measured in supercritical CO₂, and one is our slope through two measured rates. No barrier of a metal precursor, or on a nitride, was checked. As a rough test of energies, one molecule's ligand exchanges in r²SCAN+rVV10 released this share of a whole cycle's measured heat, which includes the film's condensation: 72% for Al₂O₃. These checks, and any counts of repeated searches, are from calculations in our DFT code, another code. On our DFT code's structures for 81 cases, VASP's barriers and energies differed from that code's by a mean 0.016 eV in r²SCAN+rVV10 (1.4% of their mean size), by 0.009 eV or less in HSE06-D3(BJ) and RPBE (under 1%), and by 0.031 eV in rev-vdW-DF2 (3%). In the 38 quickest of 64 cases that were repeated whole, r²SCAN+rVV10's values differed by a median 0.013 eV (1%). But three of those searches ended with another path or site, and had values up to fourfold, or 1.5 eV, apart. RPBE has no dispersion term, so can put a state that dispersion binds, as it does a large adsorbed molecule, far too high. The methods' agreement is therefore also counted without it."}, {"for": ["NH₃"], "about": "Plane-wave PAW DFT on slabs in VASP 6.6.1, with no zero-point terms. A learned potential proposed the structures, r²SCAN+rVV10 converged them, and any other method is a single point on those. This sort of step missed our check against measurements. Against 4 measured apparent activation energies, of silanes with silica's OH and of water with Al–CH₃, with zero-point terms added, r²SCAN+rVV10 was off by 0.27 eV on average (31% of their mean size), and too low in 2. On the same structures the error was 0.26 eV (30%) in HSE06-D3(BJ), 0.28 eV (33%) in rev-vdW-DF2, 0.48 eV (56%) in RPBE. Of 5 differences over 0.3 eV between those cases, r²SCAN+rVV10 had the right sign in 3, and was off by 0.45 eV (55%) on average. One reference was measured in supercritical CO₂, and one is our slope through two measured rates. No barrier of a metal precursor, or on a nitride, was checked. As a rough test of energies, one molecule's ligand exchanges in r²SCAN+rVV10 released this share of a whole cycle's measured heat, which includes the film's condensation: 72% for Al₂O₃. These checks, and any counts of repeated searches, are from calculations in our DFT code, another code. On our DFT code's structures for 81 cases, VASP's barriers and energies differed from that code's by a mean 0.016 eV in r²SCAN+rVV10 (1.4% of their mean size), by 0.009 eV or less in HSE06-D3(BJ) and RPBE (under 1%), and by 0.031 eV in rev-vdW-DF2 (3%). In the 38 quickest of 64 cases that were repeated whole, r²SCAN+rVV10's values differed by a median 0.013 eV (1%). But three of those searches ended with another path or site, and had values up to fourfold, or 1.5 eV, apart. RPBE has no dispersion term, so can put a state that dispersion binds, as it does a large adsorbed molecule, far too high. The methods' agreement is therefore also counted without it. A value “on a cluster” is a hybrid's on the slab, corrected to the named method on a cluster that is cut from it, and so isn't independent of that hybrid's."}], "members": [{"member": "H₂O", "r²SCAN+rVV10": -0.63, "HSE06-D3(BJ)": -0.44, "rev-vdW-DF2": -0.51, "RPBE": 0.09}, {"member": "NH₃", "r²SCAN+rVV10": -0.48, "CCSD(T) on a cluster": -0.32, "HSE06-D3(BJ)": -0.48, "rev-vdW-DF2": -0.48, "RPBE": -0.08, "ωB97M-V on a cluster": -0.33}], "agreement": {"margin": 0.03, "all methods but RPBE and CCSD(T) on a cluster and ωB97M-V on a cluster": {"on_each_member's_sign": {"agree": 2, "disagree": 0}, "on_each_pair's_order": {"agree": 0, "disagree": 1}}, "all methods": {"on_each_member's_sign": {"agree": 1, "disagree": 1}, "on_each_pair's_order": {"agree": 0, "disagree": 1}}, "HSE06-D3(BJ) against r²SCAN+rVV10": {"on_each_member's_sign": {"agree": 2, "disagree": 0}, "on_each_pair's_order": {"agree": 0, "disagree": 1}, "mean_difference": 0.095, "mean_absolute_difference_as_percent_of_the_mean_size": 17.1, "mean_absolute_difference_in_changes_between_members_as_percent_of_their_mean_size": 126.7}, "rev-vdW-DF2 against r²SCAN+rVV10": {"on_each_member's_sign": {"agree": 2, "disagree": 0}, "on_each_pair's_order": {"agree": 0, "disagree": 0, "too_close_to_tell": 1}, "mean_difference": 0.06, "mean_absolute_difference_as_percent_of_the_mean_size": 10.8, "mean_absolute_difference_in_changes_between_members_as_percent_of_their_mean_size": 80.0}, "RPBE against r²SCAN+rVV10": {"on_each_member's_sign": {"agree": 1, "disagree": 1}, "on_each_pair's_order": {"agree": 0, "disagree": 1}, "mean_difference": 0.56, "mean_absolute_difference_as_percent_of_the_mean_size": 100.9, "mean_absolute_difference_in_changes_between_members_as_percent_of_their_mean_size": 213.3}}}, {"quantity": "the adsorption energy, in eV", "methods_and_checks": [{"for": ["H₂O"], "about": "Plane-wave PAW DFT on slabs in VASP 6.6.1, with no zero-point terms. A learned potential proposed the structures, r²SCAN+rVV10 converged them, and any other method is a single point on those. This sort of step missed our check against measurements. Against 4 measured apparent activation energies, of silanes with silica's OH and of water with Al–CH₃, with zero-point terms added, r²SCAN+rVV10 was off by 0.27 eV on average (31% of their mean size), and too low in 2. On the same structures the error was 0.26 eV (30%) in HSE06-D3(BJ), 0.28 eV (33%) in rev-vdW-DF2, 0.48 eV (56%) in RPBE. Of 5 differences over 0.3 eV between those cases, r²SCAN+rVV10 had the right sign in 3, and was off by 0.45 eV (55%) on average. One reference was measured in supercritical CO₂, and one is our slope through two measured rates. No barrier of a metal precursor, or on a nitride, was checked. As a rough test of energies, one molecule's ligand exchanges in r²SCAN+rVV10 released this share of a whole cycle's measured heat, which includes the film's condensation: 72% for Al₂O₃. These checks, and any counts of repeated searches, are from calculations in our DFT code, another code. On our DFT code's structures for 81 cases, VASP's barriers and energies differed from that code's by a mean 0.016 eV in r²SCAN+rVV10 (1.4% of their mean size), by 0.009 eV or less in HSE06-D3(BJ) and RPBE (under 1%), and by 0.031 eV in rev-vdW-DF2 (3%). In the 38 quickest of 64 cases that were repeated whole, r²SCAN+rVV10's values differed by a median 0.013 eV (1%). But three of those searches ended with another path or site, and had values up to fourfold, or 1.5 eV, apart. RPBE has no dispersion term, so can put a state that dispersion binds, as it does a large adsorbed molecule, far too high. The methods' agreement is therefore also counted without it."}, {"for": ["NH₃"], "about": "Plane-wave PAW DFT on slabs in VASP 6.6.1, with no zero-point terms. A learned potential proposed the structures, r²SCAN+rVV10 converged them, and any other method is a single point on those. This sort of step missed our check against measurements. Against 4 measured apparent activation energies, of silanes with silica's OH and of water with Al–CH₃, with zero-point terms added, r²SCAN+rVV10 was off by 0.27 eV on average (31% of their mean size), and too low in 2. On the same structures the error was 0.26 eV (30%) in HSE06-D3(BJ), 0.28 eV (33%) in rev-vdW-DF2, 0.48 eV (56%) in RPBE. Of 5 differences over 0.3 eV between those cases, r²SCAN+rVV10 had the right sign in 3, and was off by 0.45 eV (55%) on average. One reference was measured in supercritical CO₂, and one is our slope through two measured rates. No barrier of a metal precursor, or on a nitride, was checked. As a rough test of energies, one molecule's ligand exchanges in r²SCAN+rVV10 released this share of a whole cycle's measured heat, which includes the film's condensation: 72% for Al₂O₃. These checks, and any counts of repeated searches, are from calculations in our DFT code, another code. On our DFT code's structures for 81 cases, VASP's barriers and energies differed from that code's by a mean 0.016 eV in r²SCAN+rVV10 (1.4% of their mean size), by 0.009 eV or less in HSE06-D3(BJ) and RPBE (under 1%), and by 0.031 eV in rev-vdW-DF2 (3%). In the 38 quickest of 64 cases that were repeated whole, r²SCAN+rVV10's values differed by a median 0.013 eV (1%). But three of those searches ended with another path or site, and had values up to fourfold, or 1.5 eV, apart. RPBE has no dispersion term, so can put a state that dispersion binds, as it does a large adsorbed molecule, far too high. The methods' agreement is therefore also counted without it. A value “on a cluster” is a hybrid's on the slab, corrected to the named method on a cluster that is cut from it, and so isn't independent of that hybrid's."}], "members": [{"member": "H₂O", "r²SCAN+rVV10": -0.98, "HSE06-D3(BJ)": -0.87, "rev-vdW-DF2": -0.89, "RPBE": -0.33}, {"member": "NH₃", "r²SCAN+rVV10": -1.18, "CCSD(T) on a cluster": -1.08, "HSE06-D3(BJ)": -1.08, "rev-vdW-DF2": -1.07, "RPBE": -0.55, "ωB97M-V on a cluster": -1.11}], "agreement": {"margin": 0.03, "all methods but RPBE and CCSD(T) on a cluster and ωB97M-V on a cluster": {"on_each_member's_sign": {"agree": 2, "disagree": 0}, "on_each_pair's_order": {"agree": 1, "disagree": 0}}, "all methods": {"on_each_member's_sign": {"agree": 2, "disagree": 0}, "on_each_pair's_order": {"agree": 1, "disagree": 0}}, "HSE06-D3(BJ) against r²SCAN+rVV10": {"on_each_member's_sign": {"agree": 2, "disagree": 0}, "on_each_pair's_order": {"agree": 1, "disagree": 0}, "mean_difference": 0.105, "mean_absolute_difference_as_percent_of_the_mean_size": 9.7, "mean_absolute_difference_in_changes_between_members_as_percent_of_their_mean_size": 5.0}, "rev-vdW-DF2 against r²SCAN+rVV10": {"on_each_member's_sign": {"agree": 2, "disagree": 0}, "on_each_pair's_order": {"agree": 1, "disagree": 0}, "mean_difference": 0.1, "mean_absolute_difference_as_percent_of_the_mean_size": 9.3, "mean_absolute_difference_in_changes_between_members_as_percent_of_their_mean_size": 10.0}, "RPBE against r²SCAN+rVV10": {"on_each_member's_sign": {"agree": 2, "disagree": 0}, "on_each_pair's_order": {"agree": 1, "disagree": 0}, "mean_difference": 0.64, "mean_absolute_difference_as_percent_of_the_mean_size": 59.3, "mean_absolute_difference_in_changes_between_members_as_percent_of_their_mean_size": 10.0}}}, {"quantity": "the reaction energy, in eV", "methods_and_checks": [{"for": ["H₂O"], "about": "Plane-wave PAW DFT on slabs in VASP 6.6.1, with no zero-point terms. A learned potential proposed the structures, r²SCAN+rVV10 converged them, and any other method is a single point on those. This sort of step missed our check against measurements. Against 4 measured apparent activation energies, of silanes with silica's OH and of water with Al–CH₃, with zero-point terms added, r²SCAN+rVV10 was off by 0.27 eV on average (31% of their mean size), and too low in 2. On the same structures the error was 0.26 eV (30%) in HSE06-D3(BJ), 0.28 eV (33%) in rev-vdW-DF2, 0.48 eV (56%) in RPBE. Of 5 differences over 0.3 eV between those cases, r²SCAN+rVV10 had the right sign in 3, and was off by 0.45 eV (55%) on average. One reference was measured in supercritical CO₂, and one is our slope through two measured rates. No barrier of a metal precursor, or on a nitride, was checked. As a rough test of energies, one molecule's ligand exchanges in r²SCAN+rVV10 released this share of a whole cycle's measured heat, which includes the film's condensation: 72% for Al₂O₃. These checks, and any counts of repeated searches, are from calculations in our DFT code, another code. On our DFT code's structures for 81 cases, VASP's barriers and energies differed from that code's by a mean 0.016 eV in r²SCAN+rVV10 (1.4% of their mean size), by 0.009 eV or less in HSE06-D3(BJ) and RPBE (under 1%), and by 0.031 eV in rev-vdW-DF2 (3%). In the 38 quickest of 64 cases that were repeated whole, r²SCAN+rVV10's values differed by a median 0.013 eV (1%). But three of those searches ended with another path or site, and had values up to fourfold, or 1.5 eV, apart. RPBE has no dispersion term, so can put a state that dispersion binds, as it does a large adsorbed molecule, far too high. The methods' agreement is therefore also counted without it."}, {"for": ["NH₃"], "about": "Plane-wave PAW DFT on slabs in VASP 6.6.1, with no zero-point terms. A learned potential proposed the structures, r²SCAN+rVV10 converged them, and any other method is a single point on those. This sort of step missed our check against measurements. Against 4 measured apparent activation energies, of silanes with silica's OH and of water with Al–CH₃, with zero-point terms added, r²SCAN+rVV10 was off by 0.27 eV on average (31% of their mean size), and too low in 2. On the same structures the error was 0.26 eV (30%) in HSE06-D3(BJ), 0.28 eV (33%) in rev-vdW-DF2, 0.48 eV (56%) in RPBE. Of 5 differences over 0.3 eV between those cases, r²SCAN+rVV10 had the right sign in 3, and was off by 0.45 eV (55%) on average. One reference was measured in supercritical CO₂, and one is our slope through two measured rates. No barrier of a metal precursor, or on a nitride, was checked. As a rough test of energies, one molecule's ligand exchanges in r²SCAN+rVV10 released this share of a whole cycle's measured heat, which includes the film's condensation: 72% for Al₂O₃. These checks, and any counts of repeated searches, are from calculations in our DFT code, another code. On our DFT code's structures for 81 cases, VASP's barriers and energies differed from that code's by a mean 0.016 eV in r²SCAN+rVV10 (1.4% of their mean size), by 0.009 eV or less in HSE06-D3(BJ) and RPBE (under 1%), and by 0.031 eV in rev-vdW-DF2 (3%). In the 38 quickest of 64 cases that were repeated whole, r²SCAN+rVV10's values differed by a median 0.013 eV (1%). But three of those searches ended with another path or site, and had values up to fourfold, or 1.5 eV, apart. RPBE has no dispersion term, so can put a state that dispersion binds, as it does a large adsorbed molecule, far too high. The methods' agreement is therefore also counted without it. A value “on a cluster” is a hybrid's on the slab, corrected to the named method on a cluster that is cut from it, and so isn't independent of that hybrid's."}], "members": [{"member": "H₂O", "r²SCAN+rVV10": 0.01, "HSE06-D3(BJ)": -0.02, "rev-vdW-DF2": 0.01, "RPBE": -0.23}, {"member": "NH₃", "r²SCAN+rVV10": 0.15, "HSE06-D3(BJ)": 0.03, "rev-vdW-DF2": 0.1, "RPBE": -0.12}], "agreement": {"margin": 0.03, "all methods but RPBE": {"on_each_member's_sign": {"agree": 0, "disagree": 0, "too_close_to_tell": 2}, "on_each_pair's_order": {"agree": 1, "disagree": 0}}, "all methods": {"on_each_member's_sign": {"agree": 0, "disagree": 1, "too_close_to_tell": 1}, "on_each_pair's_order": {"agree": 1, "disagree": 0}}, "HSE06-D3(BJ) against r²SCAN+rVV10": {"on_each_member's_sign": {"agree": 0, "disagree": 0, "too_close_to_tell": 2}, "on_each_pair's_order": {"agree": 1, "disagree": 0}, "mean_difference": -0.075, "mean_absolute_difference_as_percent_of_the_mean_size": 93.8, "mean_absolute_difference_in_changes_between_members_as_percent_of_their_mean_size": 64.3}, "rev-vdW-DF2 against r²SCAN+rVV10": {"on_each_member's_sign": {"agree": 1, "disagree": 0, "too_close_to_tell": 1}, "on_each_pair's_order": {"agree": 1, "disagree": 0}, "mean_difference": -0.025, "mean_absolute_difference_as_percent_of_the_mean_size": 31.2, "mean_absolute_difference_in_changes_between_members_as_percent_of_their_mean_size": 35.7}, "RPBE against r²SCAN+rVV10": {"on_each_member's_sign": {"agree": 0, "disagree": 1, "too_close_to_tell": 1}, "on_each_pair's_order": {"agree": 1, "disagree": 0}, "mean_difference": -0.255, "mean_absolute_difference_as_percent_of_the_mean_size": 318.8, "mean_absolute_difference_in_changes_between_members_as_percent_of_their_mean_size": 21.4}}}]}